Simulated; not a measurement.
{"series": "dissociative adsorption, as the site changes (reaction: GeH₄(g) → GeH₃* + H*; crystal: 4H-SiC; face: (000-1) with bilayer steps; cover of the other sites: H)", "what_changes": "the site", "about": "These values are gathered from the members' own records, and the series may have further members that aren't given here. A pair of members is compared in the methods that have both. The methods disagree on it if two put it in opposite orders, each by more than any stated margin, and it's otherwise too close to tell if one is within that margin. Signs are counted likewise. A percentage is null where the mean size is within the margin. Agreement between methods doesn't show that they're right.", "quantities": [{"quantity": "the barrier from the lowest earlier minimum on the surface to the saddle, in eV", "methods_and_checks": ["Plane-wave PAW DFT on slabs in the DFT code, with no zero-point terms. A learned potential proposed the structures, r²SCAN+rVV10 converged them, and any other method is a single point on those. This sort of step missed our check against measurements. Against 3 measured activation energies of hydrides' and HCl's sticking on Si(001) and Ge(001), with zero-point terms added and the lowest of our mechanisms for each, r²SCAN+rVV10 was off by 0.33 eV on average (98% of their mean size), and too low in each. On the same structures the error was 0.26 eV (77%) in HSE06-D3(BJ), 0.21 eV (62%) in rev-vdW-DF2, 0.19 eV (57%) in RPBE. An apparent activation energy of sticking is only a rough measure of the saddle's energy from the gas. RPBE has no dispersion term, so can put a state that dispersion binds, as it does a large adsorbed molecule, far too high. The methods' agreement is therefore also counted without it."], "members": [{"member": "at an atom of a step's edge and a top atom bonded to it (bare Si and bare C)", "r²SCAN+rVV10": 0.35, "HSE06-D3(BJ)": 0.3, "rev-vdW-DF2": 0.35, "RPBE": 0.33, "ωB97M-V": 0.39}, {"member": "at an atom of a step's edge and the lower terrace's nearest (bare Si and bare C)", "note": "A path with no barrier was found."}, {"member": "at two neighbouring atoms of a step's edge (bare Si and bare Si)", "note": "Its own record lists a doubt.", "r²SCAN+rVV10": 0.04, "HSE06-D3(BJ)": 0.01, "rev-vdW-DF2": -0.07, "RPBE": 0.09, "ωB97M-V": 0.11}], "agreement": {"margin": 0.03, "all methods but RPBE": {"on_each_member's_sign": {"agree": 1, "disagree": 1}, "on_each_pair's_order": {"agree": 1, "disagree": 0}}, "all methods": {"on_each_member's_sign": {"agree": 1, "disagree": 1}, "on_each_pair's_order": {"agree": 1, "disagree": 0}}, "HSE06-D3(BJ) against r²SCAN+rVV10": {"on_each_member's_sign": {"agree": 1, "disagree": 0, "too_close_to_tell": 1}, "on_each_pair's_order": {"agree": 1, "disagree": 0}, "mean_difference": -0.04, "mean_absolute_difference_as_percent_of_the_mean_size": 20.5, "mean_absolute_difference_in_changes_between_members_as_percent_of_their_mean_size": 6.5}, "rev-vdW-DF2 against r²SCAN+rVV10": {"on_each_member's_sign": {"agree": 1, "disagree": 1}, "on_each_pair's_order": {"agree": 1, "disagree": 0}, "mean_difference": -0.055, "mean_absolute_difference_as_percent_of_the_mean_size": 28.2, "mean_absolute_difference_in_changes_between_members_as_percent_of_their_mean_size": 35.5}, "ωB97M-V against r²SCAN+rVV10": {"on_each_member's_sign": {"agree": 2, "disagree": 0}, "on_each_pair's_order": {"agree": 1, "disagree": 0}, "mean_difference": 0.055, "mean_absolute_difference_as_percent_of_the_mean_size": 28.2, "mean_absolute_difference_in_changes_between_members_as_percent_of_their_mean_size": 9.7}, "RPBE against r²SCAN+rVV10": {"on_each_member's_sign": {"agree": 2, "disagree": 0}, "on_each_pair's_order": {"agree": 1, "disagree": 0}, "mean_difference": 0.015, "mean_absolute_difference_as_percent_of_the_mean_size": 17.9, "mean_absolute_difference_in_changes_between_members_as_percent_of_their_mean_size": 22.6}}}, {"quantity": "the largest rise on the whole way from the reactants to the products, any desorption included, in eV", "methods_and_checks": ["Plane-wave PAW DFT on slabs in the DFT code, with no zero-point terms. A learned potential proposed the structures, r²SCAN+rVV10 converged them, and any other method is a single point on those. This sort of step missed our check against measurements. Against 3 measured activation energies of hydrides' and HCl's sticking on Si(001) and Ge(001), with zero-point terms added and the lowest of our mechanisms for each, r²SCAN+rVV10 was off by 0.33 eV on average (98% of their mean size), and too low in each. On the same structures the error was 0.26 eV (77%) in HSE06-D3(BJ), 0.21 eV (62%) in rev-vdW-DF2, 0.19 eV (57%) in RPBE. An apparent activation energy of sticking is only a rough measure of the saddle's energy from the gas. RPBE has no dispersion term, so can put a state that dispersion binds, as it does a large adsorbed molecule, far too high. The methods' agreement is therefore also counted without it."], "members": [{"member": "at an atom of a step's edge and a top atom bonded to it (bare Si and bare C)", "r²SCAN+rVV10": 0.35, "HSE06-D3(BJ)": 0.3, "rev-vdW-DF2": 0.35, "RPBE": 0.51, "ωB97M-V": 0.39}, {"member": "at an atom of a step's edge and the lower terrace's nearest (bare Si and bare C)", "note": "A path with no barrier was found. The rise from the adsorbed complex is unknown."}, {"member": "at two neighbouring atoms of a step's edge (bare Si and bare Si)", "note": "Its own record lists a doubt.", "r²SCAN+rVV10": 0.04, "HSE06-D3(BJ)": 0.01, "rev-vdW-DF2": 0.0, "RPBE": 0.18, "ωB97M-V": 0.11}], "agreement": {"margin": 0.03, "all methods but RPBE": {"on_each_member's_sign": {"agree": 1, "disagree": 0, "too_close_to_tell": 1}, "on_each_pair's_order": {"agree": 1, "disagree": 0}}, "all methods": {"on_each_member's_sign": {"agree": 1, "disagree": 0, "too_close_to_tell": 1}, "on_each_pair's_order": {"agree": 1, "disagree": 0}}, "HSE06-D3(BJ) against r²SCAN+rVV10": {"on_each_member's_sign": {"agree": 1, "disagree": 0, "too_close_to_tell": 1}, "on_each_pair's_order": {"agree": 1, "disagree": 0}, "mean_difference": -0.04, "mean_absolute_difference_as_percent_of_the_mean_size": 20.5, "mean_absolute_difference_in_changes_between_members_as_percent_of_their_mean_size": 6.5}, "rev-vdW-DF2 against r²SCAN+rVV10": {"on_each_member's_sign": {"agree": 1, "disagree": 0, "too_close_to_tell": 1}, "on_each_pair's_order": {"agree": 1, "disagree": 0}, "mean_difference": -0.02, "mean_absolute_difference_as_percent_of_the_mean_size": 10.3, "mean_absolute_difference_in_changes_between_members_as_percent_of_their_mean_size": 12.9}, "ωB97M-V against r²SCAN+rVV10": {"on_each_member's_sign": {"agree": 2, "disagree": 0}, "on_each_pair's_order": {"agree": 1, "disagree": 0}, "mean_difference": 0.055, "mean_absolute_difference_as_percent_of_the_mean_size": 28.2, "mean_absolute_difference_in_changes_between_members_as_percent_of_their_mean_size": 9.7}, "RPBE against r²SCAN+rVV10": {"on_each_member's_sign": {"agree": 2, "disagree": 0}, "on_each_pair's_order": {"agree": 1, "disagree": 0}, "mean_difference": 0.15, "mean_absolute_difference_as_percent_of_the_mean_size": 76.9, "mean_absolute_difference_in_changes_between_members_as_percent_of_their_mean_size": 6.5}}}, {"quantity": "the saddle's energy from the gas, in eV", "methods_and_checks": ["Plane-wave PAW DFT on slabs in the DFT code, with no zero-point terms. A learned potential proposed the structures, r²SCAN+rVV10 converged them, and any other method is a single point on those. This sort of step missed our check against measurements. Against 3 measured activation energies of hydrides' and HCl's sticking on Si(001) and Ge(001), with zero-point terms added and the lowest of our mechanisms for each, r²SCAN+rVV10 was off by 0.33 eV on average (98% of their mean size), and too low in each. On the same structures the error was 0.26 eV (77%) in HSE06-D3(BJ), 0.21 eV (62%) in rev-vdW-DF2, 0.19 eV (57%) in RPBE. An apparent activation energy of sticking is only a rough measure of the saddle's energy from the gas. RPBE has no dispersion term, so can put a state that dispersion binds, as it does a large adsorbed molecule, far too high. The methods' agreement is therefore also counted without it."], "members": [{"member": "at an atom of a step's edge and a top atom bonded to it (bare Si and bare C)", "r²SCAN+rVV10": -0.03, "HSE06-D3(BJ)": -0.21, "rev-vdW-DF2": 0.01, "RPBE": 0.51, "ωB97M-V": -0.01}, {"member": "at an atom of a step's edge and the lower terrace's nearest (bare Si and bare C)", "note": "A path with no barrier was found."}, {"member": "at two neighbouring atoms of a step's edge (bare Si and bare Si)", "note": "Its own record lists a doubt. The program warned of one of its states in RPBE.", "r²SCAN+rVV10": -0.19, "HSE06-D3(BJ)": -0.35, "rev-vdW-DF2": -0.32, "RPBE": 0.18, "ωB97M-V": -0.16}], "agreement": {"margin": 0.03, "all methods but RPBE": {"on_each_member's_sign": {"agree": 1, "disagree": 0, "too_close_to_tell": 1}, "on_each_pair's_order": {"agree": 1, "disagree": 0}}, "all methods": {"on_each_member's_sign": {"agree": 0, "disagree": 2}, "on_each_pair's_order": {"agree": 1, "disagree": 0}}, "HSE06-D3(BJ) against r²SCAN+rVV10": {"on_each_member's_sign": {"agree": 1, "disagree": 0, "too_close_to_tell": 1}, "on_each_pair's_order": {"agree": 1, "disagree": 0}, "mean_difference": -0.17, "mean_absolute_difference_as_percent_of_the_mean_size": 154.5, "mean_absolute_difference_in_changes_between_members_as_percent_of_their_mean_size": 12.5}, "rev-vdW-DF2 against r²SCAN+rVV10": {"on_each_member's_sign": {"agree": 1, "disagree": 0, "too_close_to_tell": 1}, "on_each_pair's_order": {"agree": 1, "disagree": 0}, "mean_difference": -0.045, "mean_absolute_difference_as_percent_of_the_mean_size": 77.3, "mean_absolute_difference_in_changes_between_members_as_percent_of_their_mean_size": 106.2}, "ωB97M-V against r²SCAN+rVV10": {"on_each_member's_sign": {"agree": 1, "disagree": 0, "too_close_to_tell": 1}, "on_each_pair's_order": {"agree": 1, "disagree": 0}, "mean_difference": 0.025, "mean_absolute_difference_as_percent_of_the_mean_size": 22.7, "mean_absolute_difference_in_changes_between_members_as_percent_of_their_mean_size": 6.3}, "RPBE against r²SCAN+rVV10": {"on_each_member's_sign": {"agree": 0, "disagree": 1, "too_close_to_tell": 1}, "on_each_pair's_order": {"agree": 1, "disagree": 0}, "mean_difference": 0.455, "mean_absolute_difference_as_percent_of_the_mean_size": 413.6, "mean_absolute_difference_in_changes_between_members_as_percent_of_their_mean_size": 106.3}}}, {"quantity": "the adsorption energy, in eV", "methods_and_checks": ["Plane-wave PAW DFT on slabs in the DFT code, with no zero-point terms. A learned potential proposed the structures, r²SCAN+rVV10 converged them, and any other method is a single point on those. This sort of step missed our check against measurements. Against 3 measured activation energies of hydrides' and HCl's sticking on Si(001) and Ge(001), with zero-point terms added and the lowest of our mechanisms for each, r²SCAN+rVV10 was off by 0.33 eV on average (98% of their mean size), and too low in each. On the same structures the error was 0.26 eV (77%) in HSE06-D3(BJ), 0.21 eV (62%) in rev-vdW-DF2, 0.19 eV (57%) in RPBE. An apparent activation energy of sticking is only a rough measure of the saddle's energy from the gas. RPBE has no dispersion term, so can put a state that dispersion binds, as it does a large adsorbed molecule, far too high. The methods' agreement is therefore also counted without it."], "members": [{"member": "at an atom of a step's edge and a top atom bonded to it (bare Si and bare C)", "r²SCAN+rVV10": -0.37, "HSE06-D3(BJ)": -0.51, "rev-vdW-DF2": -0.34, "RPBE": 0.18, "ωB97M-V": -0.4}, {"member": "at an atom of a step's edge and the lower terrace's nearest (bare Si and bare C)", "note": "Its reaction energy is for the product in which GeH₃ goes to the Si atom and H to the C atom, and its other values are for a path on which GeH₃ goes to the C atom and H to the Si atom.", "r²SCAN+rVV10": -0.24, "HSE06-D3(BJ)": -0.38, "rev-vdW-DF2": -0.24, "RPBE": 0.12}, {"member": "at two neighbouring atoms of a step's edge (bare Si and bare Si)", "note": "Its own record lists a doubt. The program warned of one of its states in RPBE.", "r²SCAN+rVV10": -0.24, "HSE06-D3(BJ)": -0.36, "rev-vdW-DF2": -0.25, "RPBE": 0.09, "ωB97M-V": -0.27}], "agreement": {"margin": 0.03, "all methods but RPBE": {"on_each_member's_sign": {"agree": 3, "disagree": 0}, "on_each_pair's_order": {"agree": 2, "disagree": 0, "too_close_to_tell": 1}}, "all methods": {"on_each_member's_sign": {"agree": 0, "disagree": 3}, "on_each_pair's_order": {"agree": 0, "disagree": 2, "too_close_to_tell": 1}}, "HSE06-D3(BJ) against r²SCAN+rVV10": {"on_each_member's_sign": {"agree": 3, "disagree": 0}, "on_each_pair's_order": {"agree": 2, "disagree": 0, "too_close_to_tell": 1}, "mean_difference": -0.133, "mean_absolute_difference_as_percent_of_the_mean_size": 47.1, "mean_absolute_difference_in_changes_between_members_as_percent_of_their_mean_size": 15.4}, "rev-vdW-DF2 against r²SCAN+rVV10": {"on_each_member's_sign": {"agree": 3, "disagree": 0}, "on_each_pair's_order": {"agree": 2, "disagree": 0, "too_close_to_tell": 1}, "mean_difference": 0.00667, "mean_absolute_difference_as_percent_of_the_mean_size": 4.7, "mean_absolute_difference_in_changes_between_members_as_percent_of_their_mean_size": 30.8}, "ωB97M-V against r²SCAN+rVV10": {"on_each_member's_sign": {"agree": 2, "disagree": 0}, "on_each_pair's_order": {"agree": 1, "disagree": 0}, "mean_difference": -0.03, "mean_absolute_difference_as_percent_of_the_mean_size": 9.8, "mean_absolute_difference_in_changes_between_members_as_percent_of_their_mean_size": 0.0}, "RPBE against r²SCAN+rVV10": {"on_each_member's_sign": {"agree": 0, "disagree": 3}, "on_each_pair's_order": {"agree": 0, "disagree": 2, "too_close_to_tell": 1}, "mean_difference": 0.413, "mean_absolute_difference_as_percent_of_the_mean_size": 145.9, "mean_absolute_difference_in_changes_between_members_as_percent_of_their_mean_size": 169.2}}}, {"quantity": "the reaction energy, in eV", "methods_and_checks": ["Plane-wave PAW DFT on slabs in the DFT code, with no zero-point terms. A learned potential proposed the structures, r²SCAN+rVV10 converged them, and any other method is a single point on those. This sort of step missed our check against measurements. Against 3 measured activation energies of hydrides' and HCl's sticking on Si(001) and Ge(001), with zero-point terms added and the lowest of our mechanisms for each, r²SCAN+rVV10 was off by 0.33 eV on average (98% of their mean size), and too low in each. On the same structures the error was 0.26 eV (77%) in HSE06-D3(BJ), 0.21 eV (62%) in rev-vdW-DF2, 0.19 eV (57%) in RPBE. An apparent activation energy of sticking is only a rough measure of the saddle's energy from the gas. RPBE has no dispersion term, so can put a state that dispersion binds, as it does a large adsorbed molecule, far too high. The methods' agreement is therefore also counted without it."], "members": [{"member": "at an atom of a step's edge and a top atom bonded to it (bare Si and bare C)", "r²SCAN+rVV10": -2.89, "HSE06-D3(BJ)": -3.08, "rev-vdW-DF2": -2.74, "RPBE": -2.09, "ωB97M-V": -3.04}, {"member": "at an atom of a step's edge and the lower terrace's nearest (bare Si and bare C)", "note": "Its reaction energy is for the product in which GeH₃ goes to the Si atom and H to the C atom, and its other values are for a path on which GeH₃ goes to the C atom and H to the Si atom.", "r²SCAN+rVV10": -3.56, "HSE06-D3(BJ)": -3.95, "rev-vdW-DF2": -3.51, "RPBE": -2.89}, {"member": "at two neighbouring atoms of a step's edge (bare Si and bare Si)", "note": "Its own record lists a doubt. The program warned of one of its states in RPBE.", "r²SCAN+rVV10": -3.11, "HSE06-D3(BJ)": -3.45, "rev-vdW-DF2": -3.11, "RPBE": -2.43, "ωB97M-V": -3.6}], "agreement": {"margin": 0.03, "all methods but RPBE": {"on_each_member's_sign": {"agree": 3, "disagree": 0}, "on_each_pair's_order": {"agree": 3, "disagree": 0}}, "all methods": {"on_each_member's_sign": {"agree": 3, "disagree": 0}, "on_each_pair's_order": {"agree": 3, "disagree": 0}}, "HSE06-D3(BJ) against r²SCAN+rVV10": {"on_each_member's_sign": {"agree": 3, "disagree": 0}, "on_each_pair's_order": {"agree": 3, "disagree": 0}, "mean_difference": -0.307, "mean_absolute_difference_as_percent_of_the_mean_size": 9.6, "mean_absolute_difference_in_changes_between_members_as_percent_of_their_mean_size": 29.9}, "rev-vdW-DF2 against r²SCAN+rVV10": {"on_each_member's_sign": {"agree": 3, "disagree": 0}, "on_each_pair's_order": {"agree": 3, "disagree": 0}, "mean_difference": 0.0667, "mean_absolute_difference_as_percent_of_the_mean_size": 2.1, "mean_absolute_difference_in_changes_between_members_as_percent_of_their_mean_size": 22.4}, "ωB97M-V against r²SCAN+rVV10": {"on_each_member's_sign": {"agree": 2, "disagree": 0}, "on_each_pair's_order": {"agree": 1, "disagree": 0}, "mean_difference": -0.32, "mean_absolute_difference_as_percent_of_the_mean_size": 10.7, "mean_absolute_difference_in_changes_between_members_as_percent_of_their_mean_size": 154.5}, "RPBE against r²SCAN+rVV10": {"on_each_member's_sign": {"agree": 3, "disagree": 0}, "on_each_pair's_order": {"agree": 3, "disagree": 0}, "mean_difference": 0.717, "mean_absolute_difference_as_percent_of_the_mean_size": 22.5, "mean_absolute_difference_in_changes_between_members_as_percent_of_their_mean_size": 19.4}}}]}